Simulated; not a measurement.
{"what": "Decomposition of cyclo[CH2CH2CH2CH2CH2CH2CHCH] in the gas", "formula": "C8H14", "about": "The first step by which one uncharged molecule falls into two, in the gas, which competes with atomic layer deposition. Routes of several steps, chains of radicals, reactions between molecules and those on surfaces weren't searched, and any of them can be far faster. The molecule is a precursor, a co-reactant or a possible by-product of a cycle that deposits a conductor, and may never have been made. Formulas show which atoms are joined, and no multiple bonds.", "method": {"program": "The DFT code, in Gaussian basis sets, with all electrons and scalar relativity (X2C), but for the values that are marked as in plane waves.", "search": "The learned potential OrbMol-v2 searched each species' shapes, conformers and spins. It also ranked the breaking of every bond outside a ring, and the usual eliminations, in which an atom or group moves through a ring of up to six to another that then leaves. It sought the saddles of up to six with low products. DFT followed the loss of each ligand from a metal, and what the potential found likeliest of the rest. Retro-ene steps, those that break two bonds of a ring, and most within one alkyl group weren't searched.", "structures": "The lowest few forms of each low spin, and the saddles, were relaxed in PBE0-D3(BJ), which also gave the harmonic vibrations. That used x2c-TZVPPall on C and H, and the energies' basis on other atoms.", "energies": "Single points on those structures, each with a search for lower electronic states, in x2c-TZVPPall (quadruple zeta from K on) with added diffuse functions, and with no counterpoise correction. Open shells are unrestricted, and so is a singlet where that lowers it. Each species has the spin that is lowest in ωB97M-V, which is the main method, and a saddle has the molecule's. ωB97M(2) is a double hybrid, which can fail badly for a partly filled d shell.", "CCSD(T)": "On restricted Hartree–Fock orbitals, in x2c-TZVPPall, plus MP2's change on going to x2c-QZVPPall with added diffuse functions. Hf to Hg instead have cc-pwCVTZ-PP and cc-pwCVQZ-PP, with core potentials. The valence is correlated, with any shells just under it. It isn't extrapolated to a complete basis.", "plane_waves": "Four functionals that are used on metals' surfaces are shown for comparison, and enter no rate. They are PAW single points on the same structures and spins, with 10 Å or more between periodic images, and cutoffs centred on 510 or 570 eV. RPBE has no dispersion, and optB88-vdW is close kin to rev-vdW-DF2, so their agreement shows little.", "thermal_terms": "An ideal gas of rigid rotors with unscaled harmonic vibrations, in one conformer. The entropy of modes under about 100 cm⁻¹ is damped by Grimme's formula. All the methods share these terms, and the spin–orbit shift.", "charges_and_bond_orders": "Intrinsic charges come from the DFT code's own form of intrinsic atomic orbitals, and bond orders are Wiberg–Mayer indices in similar orbitals.", "rates": "A channel with a saddle has transition-state theory's rate, with no tunnelling. One without is a rough ceiling, as no path was calculated: the equilibrium constant, times the rate at which its products would rejoin at every collision of hard spheres 5 Å across. That ceiling and kT/h cap every channel. A barrier to rejoining, a change of spin or the need to line up can make the real rate lower by powers of ten. Each is then slowed to 100 Pa of N2 by Lindemann and Hinshelwood's formula, with strong collisions and harmonic states. They're forward rates alone, and an error of 10 kJ/mol changes one 8-fold at 300 °C. The shared entropies' error can be tenfold too, and isn't in the spread."}, "check_against_measurements": "A check on 9 measured activation energies (of β-hydride elimination from alkyls of B, Al and Ga, and of the decay of SiH4, Si2H6 and GeH4) missed its marks, as only 5 gave a saddle in PBE0. With ωB97M-V added for such saddles, 9 of the same cases give one, and ωB97M-V is off by a mean of 10 kJ/mol (6.3%), and most on Si2H6, whose saddle lies under its products. Its changes between like molecules are 83% off, and too few are clear for a verdict. On 36 measured main-group bond enthalpies (nearly all to H, halogens or alkyls, and none of them to Ga or In), ωB97M-V is off by a mean of 10 kJ/mol (3.1%), and passes the marks that were set beforehand. Those had too few cases like this molecule's fastest channel to check it. Against 5 measured rates of silanes' and aluminium alkyls' eliminations at high pressure, the rates were off by a mean factor of 18.1 in ωB97M-V, 19.8 in PBE0-D3(BJ) and 86.0 in r²SCAN-D4. As free-energy barriers, in ωB97M-V, 8 differences between them of over 0.2 eV (0.68 on average) were 29% off, and 100% had the right sign. So ωB97M-V missed our pass mark (tenfold, with differences under 50% off and 85% right in sign). No transition metal's rate was checked, nor the slowing at low pressure.", "searched": {"starts_of_the_molecule": 16, "channels_ranked_by_the_learned_potential": 9, "saddles_sought": 5, "saddles_that_it_found": 4}, "doubts": ["A molecule with a ring or a multiple bond often falls apart fastest by a shift of hydrogen, a retro-ene step or its ring's opening, which the total lacks.", "Some of these results are doubtful; see the notes after them."], "channels": [{"reaction": "cyclo[CH2CH2CH2CH2CH2CH2CHCH] → cyclo[CH2CH2CH2CH2CHCHCHCH] + H2", "how": "H moves from C to H through a ring of 6 atoms, and the bond between that H and C breaks", "products_less_the_molecule": {"enthalpy_at_298_K_kJ_per_mol": {"ωB97M-V": 94.1, "PBE0-D3(BJ)": 101.8, "r²SCAN-D4": 88.2, "ωB97M(2)": 93.1, "CCSD(T)": 88.7}, "agreement": "They agree on its sign, and span 14 kJ/mol, or 14% of ωB97M-V's.", "the_same_in_plane_waves": {"rev-vdW-DF2": 75.6, "r²SCAN+rVV10": 89.4, "optB88-vdW": 72.8, "RPBE": 67.9}, "PBE0-D3(BJ)_entropy_at_298_K_and_1_bar_J_per_mol_K": 115}, "saddle": {"notes": "It's the lowest of 16 tries with the learned potential, refined in PBE0-D3(BJ). Only the potential's own saddle, which lies close by, was followed downhill to both sides.", "over_the_molecule": {"enthalpy_at_298_K_kJ_per_mol": {"ωB97M-V": 277.6, "PBE0-D3(BJ)": 255.0, "r²SCAN-D4": 237.0, "ωB97M(2)": 278.2, "CCSD(T)": 272.4}, "agreement": "They agree on its sign, and span 41 kJ/mol, or 15% of ωB97M-V's.", "the_same_in_plane_waves": {"rev-vdW-DF2": 222.0, "r²SCAN+rVV10": 238.3, "optB88-vdW": 225.2, "RPBE": 230.4}, "PBE0-D3(BJ)_entropy_at_298_K_and_1_bar_J_per_mol_K": -11}, "in_PBE0-D3(BJ)": {"imaginary_wavenumber_cm⁻¹": 924, "breaking": [{"bond": "C–H", "length_Å": 1.691, "PBE0_order": 0.27}, {"bond": "C–H", "length_Å": 1.691, "PBE0_order": 0.27}], "forming": [{"bond": "H–H", "length_Å": 0.888, "PBE0_order": 0.64}], "atoms_Å": "C 0.000 0.000 0.000; H 0.296 -0.180 1.030; C 0.608 -0.857 -0.914; H 1.313 -1.551 -0.465; C 0.768 -0.637 -2.274; H 1.661 -1.109 -2.684; H 1.019 1.013 -2.006; C -0.265 -0.455 -3.350; H 0.137 0.190 -4.140; H -0.364 -1.445 -3.815; C -1.649 0.029 -2.970; H -2.297 -0.144 -3.833; H -2.050 -0.584 -2.158; C -1.700 1.503 -2.593; H -2.635 1.941 -2.955; H -0.897 2.040 -3.109; C -1.634 1.791 -1.106; H -1.668 2.875 -0.966; H -2.560 1.412 -0.651; C -0.515 1.270 -0.237; H -0.445 1.895 0.654; H 0.667 1.569 -1.409"}}, "forward_rate_at_300_°C": {"log10_per_s_in_100_Pa_of_N2": {"ωB97M-V": -12.7, "PBE0-D3(BJ)": -10.7, "r²SCAN-D4": -9.0, "ωB97M(2)": -12.8, "CCSD(T)": -12.3}, "in_ωB97M-V": {"at_high_pressure": {"log10_per_s": -12.7, "Arrhenius_energy_kJ_per_mol": 284, "log10_of_the_prefactor_per_s": 13.1}, "log10_of_the_share_of_10_Pa_of_this_reactant_that_this_step_alone_would_split_at_equilibrium": 0.0}}}, {"reaction": "cyclo[CH2CH2CH2CH2CH2CH2CHCH] → cyclo[CH2CH2CH2CH2CH2CHCHCH] + H", "how": "a covalent bond breaks", "products_less_the_molecule": {"enthalpy_at_298_K_kJ_per_mol": {"ωB97M-V": 348.5, "PBE0-D3(BJ)": 329.1, "r²SCAN-D4": 319.9, "ωB97M(2)": 352.3, "CCSD(T)": 349.7}, "agreement": "They agree on its sign, and span 32 kJ/mol, or 9% of ωB97M-V's.", "the_same_in_plane_waves": {"rev-vdW-DF2": 337.0, "r²SCAN+rVV10": 320.2, "optB88-vdW": 333.4, "RPBE": 312.4}, "PBE0-D3(BJ)_entropy_at_298_K_and_1_bar_J_per_mol_K": 116}, "ceiling_on_the_forward_rate_at_300_°C": {"log10_per_s_in_100_Pa_of_N2": {"ωB97M-V": -15.0, "PBE0-D3(BJ)": -13.3, "r²SCAN-D4": -12.4, "ωB97M(2)": -15.4, "CCSD(T)": -15.2}, "in_ωB97M-V": {"at_high_pressure": {"log10_per_s": -15.0, "Arrhenius_energy_kJ_per_mol": 350, "log10_of_the_prefactor_per_s": 16.9}, "log10_of_the_share_of_10_Pa_of_this_reactant_that_this_step_alone_would_split_at_equilibrium": -10.8}}}, {"reaction": "cyclo[CH2CH2CH2CH2CH2CH2CHCH] → cyclo[CH2CH2CH2CHCH2CH2CHCH] + H", "how": "a covalent bond breaks", "products_less_the_molecule": {"enthalpy_at_298_K_kJ_per_mol": {"ωB97M-V": 384.5, "PBE0-D3(BJ)": 368.4, "r²SCAN-D4": 359.7, "ωB97M(2)": 386.8, "CCSD(T)": 384.5}, "agreement": "They agree on its sign, and span 27 kJ/mol, or 7% of ωB97M-V's.", "the_same_in_plane_waves": {"rev-vdW-DF2": 378.2, "r²SCAN+rVV10": 359.7, "optB88-vdW": 374.5, "RPBE": 356.4}, "PBE0-D3(BJ)_entropy_at_298_K_and_1_bar_J_per_mol_K": 119}, "ceiling_on_the_forward_rate_at_300_°C": {"log10_per_s_in_100_Pa_of_N2": {"ωB97M-V": -18.0, "PBE0-D3(BJ)": -16.6, "r²SCAN-D4": -15.8, "ωB97M(2)": -18.3, "CCSD(T)": -18.0}, "in_ωB97M-V": {"at_high_pressure": {"log10_per_s": -18.0, "Arrhenius_energy_kJ_per_mol": 389, "log10_of_the_prefactor_per_s": 17.4}, "log10_of_the_share_of_10_Pa_of_this_reactant_that_this_step_alone_would_split_at_equilibrium": -12.3}}}, {"reaction": "cyclo[CH2CH2CH2CH2CH2CH2CHCH] → cyclo[CH2CH2CH2CHCHCH2CHCH] + H2", "how": "an elimination", "products_less_the_molecule": {"enthalpy_at_298_K_kJ_per_mol": {"ωB97M-V": 112.0, "PBE0-D3(BJ)": 120.8, "r²SCAN-D4": 109.4, "ωB97M(2)": 111.8, "CCSD(T)": 106.9}, "agreement": "They agree on its sign, and span 14 kJ/mol, or 12% of ωB97M-V's.", "the_same_in_plane_waves": {"rev-vdW-DF2": 96.1, "r²SCAN+rVV10": 110.6, "optB88-vdW": 93.4, "RPBE": 88.7}, "PBE0-D3(BJ)_entropy_at_298_K_and_1_bar_J_per_mol_K": 123}, "saddle": "In 48 tries the learned potential found no saddle that joins these, which doesn't show that there is none. It has no rate."}], "these_channels_together": {"conditions": "10 Pa of the vapour in 100 Pa of N2. In ωB97M-V at 300 °C the fastest is cyclo[CH2CH2CH2CH2CH2CH2CHCH] → cyclo[CH2CH2CH2CH2CHCHCHCH] + H2, which has the rate of its saddle. It's for single molecules, with no oligomer counted.", "fastest_of_them_at_300_°C": "the same in every method", "log10_of_the_forward_rate_per_s": {"100 °C": {"ωB97M-V": -26.5, "PBE0-D3(BJ)": -23.4, "r²SCAN-D4": -20.8, "ωB97M(2)": -26.6, "CCSD(T)": -25.8}, "200 °C": {"ωB97M-V": -18.2, "PBE0-D3(BJ)": -15.7, "r²SCAN-D4": -13.7, "ωB97M(2)": -18.3, "CCSD(T)": -17.6}, "300 °C": {"ωB97M-V": -12.7, "PBE0-D3(BJ)": -10.7, "r²SCAN-D4": -9.0, "ωB97M(2)": -12.8, "CCSD(T)": -12.3}, "400 °C": {"ωB97M-V": -8.9, "PBE0-D3(BJ)": -7.1, "r²SCAN-D4": -5.7, "ωB97M(2)": -8.9, "CCSD(T)": -8.5}}, "spread_across_methods_in_powers_of_ten": {"100 °C": 5.8, "200 °C": 4.6, "300 °C": 3.8, "400 °C": 3.2}, "°C_at_which_the_forward_rate_reaches_0.01_per_s": {"ωB97M-V": 680, "PBE0-D3(BJ)": 615, "r²SCAN-D4": 565, "ωB97M(2)": 685, "CCSD(T)": 670}, "°C_at_which_cyclo[CH2CH2CH2CH2CH2CH2CHCH] → cyclo[CH2CH2CH2CH2CHCHCHCH] + H2_alone_would_split_1%_of_10_Pa_of_its_reactant_at_equilibrium": {"ωB97M-V": 75, "PBE0-D3(BJ)": 105, "r²SCAN-D4": 55, "ωB97M(2)": 75, "CCSD(T)": 55}}, "species": [{"species": "cyclo[CH2CH2CH2CH2CH2CH2CHCH]", "spin_in_ωB97M-V": "singlet", "in_PBE0-D3(BJ)": {"bond_lengths_Å": {"C–H": [1.09, 1.1], "C–C": [1.33, 1.5, 1.52, 1.54]}, "dipole_moment_D": 0.42, "highest_filled_level_eV": -6.84, "orbital_gap_eV": 6.67, "zero_point_energy_kJ_per_mol": 536.9, "entropy_at_298_K_J_per_mol_K": 362, "atoms_Å": "C 0.000 0.000 0.000; H -0.054 -0.133 1.078; C 0.437 -1.051 -0.688; H 0.714 -1.921 -0.098; C 0.606 -1.252 -2.161; H 0.304 -2.283 -2.379; H 1.677 -1.221 -2.398; C -0.146 -0.329 -3.110; H 0.267 0.681 -3.065; H 0.062 -0.677 -4.126; C -1.666 -0.284 -2.889; H -2.166 -0.496 -3.837; H -1.963 -1.088 -2.207; C -2.203 1.046 -2.372; H -3.286 1.072 -2.531; H -1.790 1.850 -2.992; C -1.943 1.370 -0.907; H -2.353 2.364 -0.708; H -2.505 0.676 -0.273; C -0.469 1.344 -0.477; H -0.339 2.045 0.350; H 0.158 1.722 -1.286"}}, {"species": "cyclo[CH2CH2CH2CH2CH2CHCHCH]", "spin_in_ωB97M-V": "doublet", "in_PBE0-D3(BJ)": {"bond_lengths_Å": {"C–H": [1.08, 1.09, 1.1], "C–C": [1.38, 1.49, 1.52, 1.54]}, "atoms_Å": "C 0.000 0.000 0.000; H -0.544 0.641 -0.689; C -0.340 0.154 1.330; H -1.112 0.887 1.541; C 0.186 -0.594 2.510; H -0.153 -0.074 3.408; H 1.279 -0.554 2.541; C -0.262 -2.067 2.600; H -1.215 -2.186 2.075; H -0.463 -2.299 3.650; C 0.738 -3.095 2.091; H 1.679 -2.968 2.640; H 0.365 -4.088 2.362; C 1.043 -3.104 0.600; H 0.117 -3.240 0.033; H 1.657 -3.986 0.398; C 1.789 -1.866 0.061; H 2.522 -2.197 -0.677; H 2.372 -1.421 0.875; C 0.922 -0.842 -0.593; H 0.998 -0.777 -1.673"}}, {"species": "H", "spin_in_ωB97M-V": "doublet"}, {"species": "cyclo[CH2CH2CH2CHCH2CH2CHCH]", "spin_in_ωB97M-V": "doublet", "in_PBE0-D3(BJ)": {"bond_lengths_Å": {"C–H": [1.09, 1.1], "C–C": [1.33, 1.49, 1.5, 1.53, 1.54, 1.55]}, "atoms_Å": "C 0.000 0.000 0.000; H -0.674 -0.595 0.610; C 0.280 1.237 0.403; H -0.179 1.595 1.321; C 1.125 2.209 -0.353; H 1.844 1.666 -0.972; H 1.705 2.824 0.341; C 0.301 3.126 -1.263; H 0.991 3.723 -1.866; H -0.280 3.831 -0.660; C -0.660 2.361 -2.187; H -1.500 1.987 -1.596; H -1.076 3.081 -2.903; C -0.029 1.225 -2.905; H 0.764 1.445 -3.615; C -0.263 -0.191 -2.528; H -1.333 -0.356 -2.352; H 0.030 -0.849 -3.351; C 0.500 -0.643 -1.258; H 1.564 -0.430 -1.402; H 0.409 -1.729 -1.170"}}, {"species": "cyclo[CH2CH2CH2CH2CHCHCHCH]", "spin_in_ωB97M-V": "singlet", "in_PBE0-D3(BJ)": {"bond_lengths_Å": {"C–H": [1.09], "C–C": [1.33, 1.46, 1.5, 1.52, 1.53]}, "atoms_Å": "C 0.000 0.000 0.000; H -0.006 0.939 -0.548; C 1.090 -0.925 -0.277; H 1.308 -1.137 -1.321; C 1.850 -1.496 0.660; H 2.615 -2.195 0.331; C 1.804 -1.213 2.128; H 2.816 -1.332 2.523; H 1.521 -0.168 2.287; C 0.857 -2.103 2.944; H 1.214 -2.134 3.978; H 0.914 -3.131 2.570; C -0.592 -1.648 2.959; H -1.167 -2.363 3.555; H -0.668 -0.686 3.477; C -1.245 -1.532 1.575; H -2.326 -1.646 1.693; H -0.901 -2.367 0.958; C -0.999 -0.246 0.852; H -1.739 0.536 1.000"}}, {"species": "H2", "spin_in_ωB97M-V": "singlet", "in_PBE0-D3(BJ)": {"bond_lengths_Å": {"H–H": [0.74]}, "atoms_Å": "H 0.000 0.000 0.000; H -0.017 0.678 -0.309"}}, {"species": "cyclo[CH2CH2CH2CHCHCH2CHCH]", "spin_in_ωB97M-V": "singlet", "in_PBE0-D3(BJ)": {"bond_lengths_Å": {"C–H": [1.09, 1.1], "C–C": [1.33, 1.5, 1.53]}, "atoms_Å": "C 0.000 0.000 0.000; H -0.486 0.283 -0.931; C -0.036 -1.290 0.321; H -0.518 -1.955 -0.392; C 0.571 -1.941 1.523; H 0.042 -2.871 1.744; H 0.454 -1.296 2.396; C 2.059 -2.244 1.329; H 2.186 -3.019 0.567; H 2.461 -2.648 2.262; C 2.854 -1.004 0.911; H 3.917 -1.254 0.875; H 2.560 -0.722 -0.101; C 2.630 0.141 1.846; H 3.317 0.224 2.684; C 1.634 1.020 1.791; H 1.605 1.779 2.568; C 0.560 1.175 0.751; H 0.923 1.898 0.008; H -0.287 1.694 1.218"}}], "relaxed_again_in_plane_waves": {"method": "From the same search, relaxed in rev-vdW-DF2 with the spin held, and with vibrations by finite differences. Its entropy is harmonic, at 1 bar, with softer modes raised to 50 cm⁻¹.", "species": [{"species": "cyclo[CH2CH2CH2CH2CH2CH2CHCH]", "in_rev-vdW-DF2": {"spin": "singlet", "entropy_at_298_K_J_per_mol_K": 361, "wavenumbers_cm⁻¹_(imaginary_as_negative)": "92 192 214 269 274 311 395 455 482 657 681 733 776 800 819 865 882 964 968 973 983 1018 1068 1075 1098 1126 1168 1201 1226 1244 1260 1276 1304 1318 1333 1336 1342 1356 1395 1417 1430 1435 1439 1440 1468 1669 2897 2905 2914 2920 2925 2940 2944 2953 2962 2968 2973 2990 3016 3040"}}]}, "notes_on_the_results": {"doubts": ["The total lacks cyclo[CH2CH2CH2CH2CH2CH2CHCH] → cyclo[CH2CH2CH2CHCHCH2CHCH] + H2, which has no rate but may be faster.", "The DFT code warned of cyclo[CH2CH2CH2CH2CH2CHCHCH] in CCSD(T) (reference not lowest), so that method's value is less sure."]}, "run_times": ["search over shapes, conformers and spins, with the learned potential OrbMol-v2, 6 runs (2 to 22 atoms): 13 to 49 s each on 4 vCPUs (AMD EPYC).", "rev-vdW-DF2 relaxations and vibrations in plane waves, in the DFT code (22 atoms): 1,341 s on 8 vCPUs (AMD EPYC).", "single points in four functionals in plane waves, in the DFT code, 9 runs (1 to 22 atoms): 44 to 195 s each on 8 vCPUs (AMD EPYC).", "PBE0-D3(BJ) relaxations and vibrations, in the DFT code, 5 runs (20 to 22 atoms): 66 to 131 s each on 8 vCPUs (AMD EPYC).", "single points in four functionals, with PBE0's charges and bond orders, in the DFT code, 6 runs (20 to 22 atoms): 73 to 208 s each on 8 vCPUs (AMD EPYC, Intel Xeon).", "survey of the ways to fall apart, with the learned potential OrbMol-v2 (22 atoms): 36 s on 4 vCPUs (AMD EPYC).", "CCSD(T) in a triple-zeta basis, and MP2 in a quadruple-zeta one, in the DFT code, 4 runs (20 to 22 atoms): 293 to 472 s each on 16 vCPUs (AMD EPYC).", "CCSD(T) in a triple-zeta basis, and MP2 in a quadruple-zeta one, in the DFT code, in which at least one calculation stopped for want of memory, 3 runs (21 atoms): 69 to 259 s each on 16 vCPUs (AMD EPYC).", "CCSD(T) in a triple-zeta basis, and MP2 in a quadruple-zeta one, in the DFT code, 3 runs (21 atoms): 1,059 to 2,590 s each on 32 vCPUs (AMD EPYC, Intel Xeon).", "PBE0-D3(BJ) relaxations and vibrations, in the DFT code, 2 runs (1 to 2 atoms): 3 to 4 s each on 4 vCPUs (AMD EPYC).", "single points in four functionals, with PBE0's charges and bond orders, in the DFT code, 2 runs (1 to 2 atoms): 4 to 6 s each on 4 vCPUs (AMD EPYC).", "CCSD(T) in a triple-zeta basis, and MP2 in a quadruple-zeta one, in the DFT code, 2 runs (1 to 2 atoms): 2 to 3 s each on 4 vCPUs (AMD EPYC).", "search for a saddle point, with the learned potential OrbMol-v2, 5 runs (22 atoms): 222 to 733 s each on 4 vCPUs (AMD EPYC, Intel Xeon).", "PBE0-D3(BJ) saddle search and vibrations, in the DFT code (22 atoms): 101 s on 8 vCPUs (AMD EPYC)."]}